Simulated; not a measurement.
{"formula": "Hf2ZrPd3", "space_group": "P4/mmm", "property": "magnetic ground state among collinear orders", "method": {"name": "r²SCAN", "program": "dft", "known_error": "On metals with no moment on V to Ni or in an f shell in our tests, it told rightly whether a magnet has a net moment or is an antiferromagnet in 4 of 7, gave moments to 7 of 18 that have no magnetic order, and made weak magnets' moments several times too large. Its competing phases and elements may have used any of our builds. Put on one zero, their energies agreed within 0.13 meV per atom in nine of ten, but about one magnetic run in fifty ended in another state."}, "notes": ["The moments are spins alone, and a site's is that within a sphere whose radius is about 0.4 of its atom's shortest bond.", "The values with spin–orbit coupling rest on a further run, with no atom moved and the spins started along c. All the others leave it out.", "The polarisation is averaged over about 0.1 eV."], "caution": "Some of these results are doubtful; see the notes after them.", "values": {"magnetic_order": "ferromagnetic", "kind_of_order_is_decided_in_this_method": false, "net_moment_μB_per_formula_unit": 0.5, "magnetisation_T": 0.052, "site_moments_μB": {"Zr": 0.33}, "spin_polarisation_at_fermi_level_percent": 0, "with_spin_orbit": {"sizes_of_spin_moments_μB": {"Zr": 0.33}, "net_spin_moment_μB_per_formula_unit": 0.46}, "without_it_on_the_same_k_points": {"sizes_of_spin_moments_μB": {"Zr": 0.33}, "net_spin_moment_μB_per_formula_unit": 0.46}, "list_of_orders": [{"order": "parallel spins", "energy_meV_per_magnetic_atom": 0}, {"order": "spins opposed in none of the Zr–Zr pairs at 3.33 Å and all at 9.99 Å", "energy_meV_per_magnetic_atom": 2.2}, {"order": "spins opposed in 1/4 of the Zr–Zr pairs at 3.33 Å and none at 9.99 Å", "energy_meV_per_magnetic_atom": 6.4}, {"order": "spins opposed in half of the Zr–Zr pairs at 3.33 Å and all at 9.99 Å (0.2 μB on Zr)", "energy_meV_per_magnetic_atom": 23}]}, "structure": {"cell": {"a": 3.327, "c": 9.988}, "sites": [["Hf", "2g", 0, 0, 0.3345], ["Zr", "1a", 0, 0, 0], ["Pd", "1d", 0.5, 0.5, 0.5], ["Pd", "2h", 0.5, 0.5, 0.1898]], "relaxed_in": "r²SCAN", "starting_structure": "a calculated one from the Alexandria database"}, "ground_state": {"method": "r²SCAN", "program": "dft", "energy_above_hull_meV_per_atom": 75}, "notes_on_the_results": {"notes": ["By their coarse meshes of k-points, the list's energies can be several meV off.", "The magnetic order is undecided, since the lowest states are too close to rank with confidence. One of them has opposed spins and no net moment, and the values are for another. DFT often gives a metal weak moments that the real one lacks, so this one's may not be real.", "This is the lowest state found from eight collinear starts. The list's distances and energies, per Zr, are from rougher runs with fewer k-points, on the structure relaxed from parallel spins. With the full k-points, and relaxed only where that promised a gain, the best other state of short period lies 2.0 meV per Zr higher. An order that turns over less often, as with two layers up and two down, or unevenly, as with one spin in four, lies closer to parallel spins, at +1.3 meV per Zr with the full k-points, but isn't counted as the best other state. The list leaves out the state without moments, which lies at +25."]}}